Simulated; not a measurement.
{"formula": "FeRuIrAl", "space_group": "F-43m", "property": "Mössbauer parameters", "of": {"nucleus": "99Ru"}, "method": {"name": "r²SCAN", "program": "dft", "known_error": "In our tests its isomer shifts missed 11 measured ones by 0.06 mm/s on average, of a range of 1.9."}, "notes": ["The parameters are for atoms at rest. Velocities are for the γ ray of 89.4 keV.", "The hyperfine field rests on the calculated magnetic order, leaves out its orbital and dipolar parts, which can be as large, and isn't given as a value. In our tests on two oxides, with parallel spins, it was 0.9 and 2.9 times the measured one.", "The isomer shift is against Ru metal, from the density at the nucleus by a straight line that is fitted to the measured shifts of 11 sites. Four of those are complex ions, which we calculated in salts of our own choice.", "The values leave out spin–orbit coupling.", "The remaining notes are on the crystal's structure and ground state.", "r²SCAN puts the magnetic metals Cr, Fe and Co too low in energy beside many of their compounds, so one that has been made can seem unstable, most of all where that element is among its competing phases.", "r²SCAN can give a metal moments that are too large, or that the real one lacks, and can choose the wrong order."], "values": {"sites": {"Ru": {"isomer_shift_mm_per_s": -0.42, "quadrupole_coupling_mm_per_s": 0, "contact_hyperfine_field_T": null}}}, "structure": {"cell": {"a": 5.971}, "sites": [["Fe", "4a", 0, 0, 0], ["Ru", "4c", 0.25, 0.25, 0.25], ["Ir", "4d", 0.75, 0.75, 0.75], ["Al", "4b", 0.5, 0.5, 0.5]], "relaxed_in": "r²SCAN", "starting_structure": "a calculated one from the Alexandria database"}, "ground_state": {"method": "r²SCAN", "program": "dft", "energy_above_hull_meV_per_atom": 8, "magnetic_order": "ferromagnetic"}, "notes_on_the_results": {"notes": ["At Ru the calculation gives a contact hyperfine field of −37.4 T, counted as positive along the crystal's net spin moment.", "By Löwdin's projections, Ru's d orbitals hold 7.58 electrons. These counts move charge from anions to cations, so they compare only between sites with like neighbours, and to about 0.03 electron."]}, "run_times": {"this_property": ["r²SCAN single point with electric field gradients (4 atoms, 27×27×27 k-mesh, spin-polarised): 38 s on 16 vCPUs (Intel Xeon).", "r²SCAN single point with electric field gradients (4 atoms, 19×19×19 k-mesh, spin-polarised): 31 s on 4 vCPUs (AMD EPYC).", "r²SCAN single point (4 atoms, 16×16×16 k-mesh, spin-polarised): 23 s on 4 vCPUs (AMD EPYC).", "Together these used 14 vCPU-minutes."]}}